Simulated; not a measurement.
{"formula": "U2Fe3Ge", "space_group": "P6_3/mmc", "property": "plasma frequency and Fermi velocity", "method": {"name": "r²SCAN", "program": "The DFT code and BoltzTraP2 26.3.1", "known_error": "In our tests on 28 metals, its plasma frequencies missed the measured ones by 13% in the median and were mostly too high, most of all in the magnets Fe and FeSn, at 1.7 and 2.6 times the measured."}, "notes": ["BoltzTraP2 interpolated the bands from 105 irreducible k-points. The sums over the Fermi surface are at 300 K, without spin–orbit coupling. The plasma frequency is Drude's, unscreened. All electrons are taken to have one mean free path λ, which isn't calculated. Correlations that make electrons heavier are left out.", "In reality an actinide's 5f bands are much changed by spin–orbit coupling and by correlation, which are left out, so these figures are only a rough guide wherever those bands reach the Fermi level.", "These are the figures of the magnetic order that is given, and can change much with that order.", "The remaining notes are on the crystal's structure and ground state.", "r²SCAN puts the magnetic metals Cr, Fe and Co too low in energy beside many of their compounds, so one that has been made can seem unstable, most of all where that element is among its competing phases.", "A partly filled 5f shell has several states in r²SCAN, and a calculation can end in one that is up to 0.1 eV per atom above the lowest, with another gap and another ranking of the magnetic orders. In our tests, r²SCAN's volumes for metals with moments on uranium ran from 4% too small to 7% too large.", "DFT can miss strong correlation in the 5f bands of uranium, so the real states at the Fermi level may be quite different.", "r²SCAN can give a metal moments that are too large, or that the real one lacks, and can choose the wrong order."], "caution": "The crystal's structure or ground state is in some doubt; see the notes after the results.", "structure": {"cell": {"a": 5.193, "c": 8.04}, "sites": [["U", "4f", "1/3", "2/3", 0.0836], ["Fe", "6h", 0.8282, 0.6564, 0.25], ["Ge", "2a", 0, 0, 0]], "relaxed_in": "r²SCAN", "starting_structure": "a calculated one from the Materials Project"}, "values": {"plasma_frequency_eV": 2.28, "rms_fermi_velocity_1e5_m_per_s": 1.69, "resistivity_times_mean_free_path_1e-16_ohm_m2": 18.8, "lowest_plasma_frequency_eV": 1.99, "highest_plasma_frequency_eV": 2.76, "resistivity_times_mean_free_path_along_best_axis_1e-16_ohm_m2": 14.4, "resistivity_times_mean_free_path_along_worst_axis_1e-16_ohm_m2": 22.1, "spin_polarisation_of_current_percent": 28}, "ground_state": {"method": "r²SCAN", "program": "dft", "energy_above_hull_meV_per_atom": 11, "magnetic_order": "ferrimagnetic"}, "notes_on_the_results": {"notes": ["The plasma frequency is 1.99 eV in the ab plane and 2.76 along c, with a root mean square of 2.28.", "The resistivity times λ is 22.1 × 10⁻¹⁶ Ω m² in the ab plane and 14.4 along c, with a harmonic mean of 18.8.", "The mean plasma frequency is 1.83 eV for the majority spin and 1.36 eV for the minority spin, which add in squares. In these sums the two spins have 0.29 and 0.80 states per eV and atom, with root-mean-square velocities of 2.62 and 1.18 × 10⁵ m/s. With one relaxation time, the current's spin polarisation is 28%, in favour of the majority spin.", "The remaining notes are on the crystal's structure and ground state.", "The ground state's moments on uranium are the spins alone, without the orbital moments that spin–orbit coupling brings. The real moments on uranium, and their order, may be quite different, and in many such metals they vanish."]}, "run_times": {"this_property": ["r²SCAN single point with band energies, 3 runs (12 atoms, 600 k-points, spin-polarised): from 60 s (bands at 48 k-points) to 1.7 min (bands at 320 k-points) on 16 vCPUs (AMD EPYC), summing to 4.0 min.", "BoltzTraP2, band interpolation and Boltzmann transport, 2 runs (12 atoms, 23 bands): 8 s (48 irreducible k-points) and 8 s (105 irreducible k-points) on 4 vCPUs (AMD EPYC).", "Together these used 65 vCPU-minutes."]}}